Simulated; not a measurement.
{"material": "amorphous B₁O₀.₉₁N₀.₃₉ on InGaAs₂", "family": "amorphous insulators on silicon, germanium and other cubic channels", "design": {"channel": "InGaAs2", "host": "B", "guest": null, "share": 0.3, "nitrogen": 0.3}, "what": "one periodic stack of amorphous B₁O₀.₉₁N₀.₃₉ and InGaAs₂(001), with two interfaces", "formula": "Ga24In24As40B84N36O84", "method": "A stack is periodic, with two abrupt interfaces on InGaAs₂(001), and has no native oxide, interlayer, hydrogen or fixed charge. Both of the channel's faces end in Ga and In. The insulator has just enough extra anions to take the electrons of the faces' cut bonds. The channel is an unstrained, ordered cell of eight atoms, and not a random alloy. The insulator was melted and quenched between the faces by the learned potential PET-MAD, with every mass set to 25 u, under restraints that keep the channel whole, its back bonds free of anions, the anions apart and the film unpolarised. Then r²SCAN relaxed it for up to about eight steps at one k-point, with the channel's inner planes held, and lined up the two sides by the potentials at their atoms. The insulator's edges are medians over 6 cells of the glass alone, which PET-MAD quenched and r²SCAN relaxed. They are from PBE0 with 1/ε∞ of exact exchange, in one snapshot of PET-MAD's zero-point and 300 K vibrations. The channel's edges are HSE06's at r²SCAN's lattice, with the valence edge raised as spin–orbit coupling raises r²SCAN's. The code is our DFT code, but for the channel's lattice and spin–orbit shift and the glass's ε∞, which are VASP's.", "check_against_measurements": {"summary": "This method failed its check, against internal photoemission from one group on 12 channels and photoemission from seven groups on silicon. Between channels, a change in the insulator's conduction edge over the channel's valence edge was 0.68 eV off (root mean square), where 0.5 was allowed and predicting no change gives 0.70. A change of insulator was 0.69 eV off for electrons, against 0.64, and 0.87 for holes, against 0.92. Without silica, both were about twice as far off as predicting no change. Against internal photoemission, the conduction edges of insulators other than silica lay 0.5 eV too low on silicon, on average, and 0.5 eV too high on germanium. Barriers for holes were 0.7 eV too high on average, and Al₂O₃'s and HfO₂'s on silicon 0.9 to 2.3 eV too high. Nine of the alloy channels weren't compared, SiGe among them. The channel's gap, which the barrier for electrons subtracts, is unchecked, as are the density, the permittivity and the bonds.", "properties": {}}, "caveats": ["The potential feels no long-range field, and it sets where the ions near the interface end up, and so the interface's dipole. Melting eight pairs again in r²SCAN moved their mean barriers by up to 0.7 eV, and the standard errors leave that out.", "A stack has a gap if r²SCAN gives it over 0.3 eV at its one k-point. The others are averaged in, and the mean is unsound if they are the majority.", "By our own rule, a cell is partly crystallised if its cations' strongest Bragg peak is over half a perfect crystal's. Glassy ones have 0.15 to 0.4 of it, and some lie between.", "The hybrid's gaps of these glasses can miss those of real films by about 2 eV either way. Silica's is 9.9 eV against a measured 8.9 (Afanas'ev and Stesmans, 2000)."], "this_stack": {"electron_barrier_ev": null, "hole_barrier_ev": null, "r2scan_gap_at_one_k_point_ev": 0.056}, "mean_of_all_stacks": {"electron_barrier_ev": null, "hole_barrier_ev": null, "percent_with_a_gap": 30.0}, "partly_crystallised": false, "strongest_bragg_peak_of_the_cations": 0.099, "mean_atom_of_the_channel_faces": {"bonds_to_insulator_anions": 2.062, "bonds_to_insulator_cations": 0.125, "bonds_along_the_face": 0.125, "share_with_under_four_bonds": 0.188}, "largest_force_left_ev_angstrom": 0.132, "quench_ps": 13.8, "structure_from_learned_potential": {"lattice_angstrom": [[11.782, 0.0, 0.0], [0.0, 11.782, 0.0], [0.0, 0.0, 35.626]], "sites_fractional": [["Ga", 0.0569, 0.0051, 0.4142], ["In", 0.266, 0.2672, 0.4179], ["Ga", 0.0463, 0.5623, 0.4112], ["In", 0.1999, 0.73, 0.4103], ["Ga", 0.4798, 0.0355, 0.4099], ["In", 0.7949, 0.2437, 0.4147], ["Ga", 0.5092, 0.4693, 0.4097], ["In", 0.7439, 0.7737, 0.4136], ["As", 0.1137, 0.3837, 0.3767], ["As", 0.3793, 0.152, 0.3658], ["As", 0.1155, 0.8739, 0.3633], ["As", 0.3851, 0.6217, 0.3766], ["As", 0.6452, 0.3683, 0.3708], ["As", 0.9046, 0.1168, 0.3684], ["As", 0.6012, 0.8901, 0.3737], ["As", 0.8835, 0.643, 0.3743], ["Ga", 0.0029, 0.2567, 0.3307], ["In", 0.2561, 0.0074, 0.3288], ["Ga", 0.9948, 0.7517, 0.3277], ["In", 0.2517, 0.5003, 0.3326], ["Ga", 0.5128, 0.2594, 0.329], ["In", 0.7511, 0.003, 0.3312], ["Ga", 0.4959, 0.7474, 0.3328], ["In", 0.7596, 0.5099, 0.3305], ["As", 0.1151, 0.125, 0.2894], ["As", 0.385, 0.375, 0.2894], ["As", 0.1151, 0.625, 0.2894], ["As", 0.385, 0.875, 0.2894], ["As", 0.6151, 0.125, 0.2894], ["As", 0.885, 0.375, 0.2894], ["As", 0.6151, 0.625, 0.2894], ["As", 0.885, 0.875, 0.2894], ["Ga", 0.0, 0.0, 0.248], ["In", 0.25, 0.25, 0.248], ["Ga", 0.0, 0.5, 0.248], ["In", 0.25, 0.75, 0.248], ["Ga", 0.5, 0.0, 0.248], ["In", 0.75, 0.25, 0.248], ["Ga", 0.5, 0.5, 0.248], ["In", 0.75, 0.75, 0.248], ["As", 0.1151, 0.375, 0.2067], ["As", 0.385, 0.125, 0.2067], ["As", 0.1151, 0.875, 0.2067], ["As", 0.385, 0.625, 0.2067], ["As", 0.6151, 0.375, 0.2067], ["As", 0.885, 0.125, 0.2067], ["As", 0.6151, 0.875, 0.2067], ["As", 0.885, 0.625, 0.2067], ["Ga", 0.0, 0.25, 0.1654], ["In", 0.25, 0.0, 0.1654], ["Ga", 0.0, 0.75, 0.1654], ["In", 0.25, 0.5, 0.1654], ["Ga", 0.5, 0.25, 0.1654], ["In", 0.75, 0.0, 0.1654], ["Ga", 0.5, 0.75, 0.1654], ["In", 0.75, 0.5, 0.1654], ["As", 0.1151, 0.125, 0.124], ["As", 0.385, 0.375, 0.124], ["As", 0.1151, 0.625, 0.124], ["As", 0.385, 0.875, 0.124], ["As", 0.6151, 0.125, 0.124], ["As", 0.885, 0.375, 0.124], ["As", 0.6151, 0.625, 0.124], ["As", 0.885, 0.875, 0.124], ["Ga", 0.0057, 0.9924, 0.0824], ["In", 0.2619, 0.2406, 0.0812], ["Ga", 0.9954, 0.5011, 0.0838], ["In", 0.2512, 0.7518, 0.0821], ["Ga", 0.4883, 0.0133, 0.0825], ["In", 0.7593, 0.2404, 0.0846], ["Ga", 0.5004, 0.4978, 0.0846], ["In", 0.7484, 0.7497, 0.0841], ["As", 0.1114, 0.366, 0.0451], ["As", 0.384, 0.1217, 0.0321], ["As", 0.1285, 0.8828, 0.0377], ["As", 0.3862, 0.6179, 0.0397], ["As", 0.6259, 0.3744, 0.0475], ["As", 0.8757, 0.1022, 0.0401], ["As", 0.5989, 0.873, 0.0459], ["As", 0.8776, 0.6255, 0.0416], ["Ga", 0.0037, 0.2254, 0.0071], ["In", 0.243, 0.9898, 0.9794], ["Ga", 0.0209, 0.736, 0.0053], ["In", 0.2126, 0.5238, 0.0069], ["Ga", 0.5313, 0.2498, 0.002], ["In", 0.726, 0.9776, 0.9994], ["Ga", 0.4858, 0.7648, 0.0023], ["In", 0.7389, 0.498, 0.0004], ["O", 0.6966, 0.9924, 0.5023], ["N", 0.939, 0.2068, 0.7492], ["O", 0.4868, 0.9402, 0.7111], ["N", 0.063, 0.5494, 0.8664], ["B", 0.2608, 0.6301, 0.6384], ["B", 0.3351, 0.8279, 0.641], ["B", 0.7539, 0.0418, 0.7446], ["B", 0.3062, 0.788, 0.951], ["B", 0.1741, 0.1875, 0.9531], ["B", 0.5466, 0.2517, 0.4446], ["B", 0.3294, 0.4612, 0.6027], ["O", 0.5529, 0.0522, 0.8202], ["N", 0.8969, 0.2583, 0.4634], ["N", 0.2257, 0.1402, 0.7675], ["B", 0.0819, 0.1144, 0.5955], ["B", 0.3854, 0.4244, 0.7799], ["O", 0.8911, 0.5728, 0.952], ["N", 0.7999, 0.1562, 0.6442], ["B", 0.3332, 0.4133, 0.4879], ["N", 0.2913, 0.7315, 0.6178], ["B", 0.0973, 0.4191, 0.6831], ["O", 0.1879, 0.7586, 0.7269], ["B", 0.4647, 0.6751, 0.9305], ["O", 0.0552, 0.1543, 0.4937], ["O", 0.3271, 0.8506, 0.4964], ["N", 0.0922, 0.7579, 0.8802], ["O", 0.4426, 0.2249, 0.9135], ["O", 0.2377, 0.6418, 0.6759], ["O", 0.9522, 0.0646, 0.446], ["O", 0.5163, 0.4954, 0.6535], ["O", 0.5259, 0.0522, 0.5324], ["O", 0.2994, 0.2016, 0.7053], ["N", 0.6835, 0.9237, 0.8567], ["B", 0.0281, 0.3807, 0.5428], ["O", 0.8669, 0.1546, 0.8801], ["N", 0.1295, 0.3254, 0.7613], ["N", 0.5497, 0.7239, 0.955], ["B", 0.0787, 0.9517, 0.5475], ["O", 0.6565, 0.9807, 0.7456], ["B", 0.2729, 0.7513, 0.5781], ["B", 0.503, 0.5563, 0.6199], ["N", 0.9711, 0.763, 0.7196], ["B", 0.2497, 0.9886, 0.4376], ["B", 0.3739, 0.9275, 0.7054], ["B", 0.9336, 0.4438, 0.6328], ["B", 0.1459, 0.801, 0.9082], ["B", 0.0181, 0.6053, 0.7914], ["B", 0.6535, 0.0249, 0.8395], ["N", 0.5946, 0.7891, 0.7383], ["N", 0.2089, 0.8443, 0.9369], ["O", 0.0428, 0.4637, 0.9287], ["O", 0.5618, 0.5647, 0.4468], ["B", 0.5755, 0.3705, 0.7991], ["B", 0.3617, 0.3196, 0.5519], ["O", 0.6743, 0.1837, 0.5187], ["B", 0.8201, 0.5067, 0.9274], ["O", 0.0347, 0.0436, 0.7832], ["O", 0.2992, 0.0023, 0.7195], ["O", 0.0306, 0.4389, 0.6529], ["O", 0.7659, 0.8453, 0.4639], ["B", 0.2252, 0.542, 0.7954], ["O", 0.4951, 0.6205, 0.8982], ["O", 0.3137, 0.5138, 0.7726], ["O", 0.3621, 0.8428, 0.9803], ["B", 0.0199, 0.5164, 0.4905], ["N", 0.9735, 0.4172, 0.5088], ["B", 0.6305, 0.0753, 0.5173], ["O", 0.2424, 0.5601, 0.8331], ["O", 0.172, 0.9013, 0.4407], ["O", 0.8741, 0.7466, 0.5978], ["B", 0.045, 0.3498, 0.9458], ["O", 0.7889, 0.0726, 0.9395], ["O", 0.2697, 0.2149, 0.8798], ["O", 0.6255, 0.3081, 0.4675], ["O", 0.6475, 0.8106, 0.6435], ["O", 0.8737, 0.4897, 0.8926], ["O", 0.568, 0.1406, 0.437], ["O", 0.7187, 0.2319, 0.9224], ["B", 0.8593, 0.0829, 0.6194], ["B", 0.5784, 0.9045, 0.7322], ["O", 0.6273, 0.5764, 0.852], ["B", 0.9994, 0.5572, 0.5805], ["B", 0.7032, 0.1515, 0.95], ["O", 0.2637, 0.3417, 0.4698], ["B", 0.8111, 0.628, 0.7706], ["O", 0.6721, 0.4177, 0.8137], ["B", 0.8451, 0.6439, 0.6139], ["B", 0.3321, 0.1826, 0.9112], ["B", 0.56, 0.5444, 0.6836], ["B", 0.5973, 0.6402, 0.8813], ["B", 0.8291, 0.1575, 0.8422], ["O", 0.8285, 0.0417, 0.7735], ["O", 0.5005, 0.8254, 0.4657], ["B", 0.0066, 0.5563, 0.9556], ["N", 0.6671, 0.7353, 0.8969], ["O", 0.8707, 0.2881, 0.6913], ["N", 0.299, 0.8623, 0.5636], ["N", 0.1608, 0.1886, 0.6118], ["N", 0.0976, 0.0725, 0.5554], ["O", 0.8069, 0.8244, 0.6858], ["B", 0.6991, 0.8793, 0.4925], ["O", 0.3874, 0.377, 0.8728], ["B", 0.8457, 0.2668, 0.655], ["B", 0.4402, 0.2246, 0.7757], ["N", 0.1132, 0.5372, 0.7794], ["B", 0.2326, 0.2666, 0.7714], ["B", 0.318, 0.1141, 0.7348], ["O", 0.4213, 0.224, 0.5425], ["B", 0.9184, 0.1204, 0.7806], ["B", 0.6789, 0.5332, 0.8209], ["O", 0.4639, 0.3192, 0.4287], ["N", 0.3461, 0.3087, 0.7793], ["B", 0.1309, 0.0838, 0.7761], ["B", 0.8012, 0.1539, 0.9099], ["N", 0.7779, 0.1165, 0.7128], ["N", 0.0846, 0.6111, 0.978], ["B", 0.0603, 0.6749, 0.8546], ["B", 0.6497, 0.703, 0.6311], ["B", 0.9302, 0.9688, 0.5913], ["B", 0.0702, 0.1666, 0.5312], ["O", 0.03, 0.6909, 0.8179], ["O", 0.9117, 0.1705, 0.8171], ["B", 0.7207, 0.8722, 0.6659], ["B", 0.1679, 0.4981, 0.855], ["N", 0.3699, 0.9697, 0.4422], ["B", 0.468, 0.3273, 0.8958], ["O", 0.23, 0.6743, 0.5516], ["B", 0.125, 0.642, 0.5386], ["O", 0.4944, 0.6538, 0.502], ["N", 0.7374, 0.832, 0.9561], ["O", 0.7424, 0.6326, 0.6309], ["B", 0.6529, 0.6926, 0.7297], ["B", 0.6504, 0.7634, 0.9375], ["O", 0.0553, 0.2701, 0.5491], ["B", 0.104, 0.4439, 0.7521], ["O", 0.1979, 0.3596, 0.6795], ["N", 0.3294, 0.8282, 0.6814], ["O", 0.1868, 0.3858, 0.8618], ["B", 0.8528, 0.76, 0.7147], ["B", 0.862, 0.2041, 0.7186], ["O", 0.144, 0.8986, 0.5201], ["O", 0.6353, 0.7983, 0.5125], ["B", 0.6907, 0.2785, 0.4981], ["B", 0.2319, 0.2662, 0.6032], ["O", 0.351, 0.4031, 0.5263], ["B", 0.4412, 0.1117, 0.5504], ["N", 0.716, 0.4721, 0.9424], ["B", 0.3512, 0.9473, 0.5866], ["O", 0.5516, 0.659, 0.6152], ["B", 0.6051, 0.1586, 0.8147], ["O", 0.8615, 0.3535, 0.6294], ["B", 0.2025, 0.2536, 0.6962], ["B", 0.0766, 0.7598, 0.7244], ["O", 0.1981, 0.0891, 0.4254], ["O", 0.9566, 0.3191, 0.9666], ["O", 0.7015, 0.9858, 0.6657], ["B", 0.2828, 0.326, 0.8701], ["N", 0.6043, 0.5994, 0.7099], ["O", 0.8166, 0.9841, 0.6008], ["N", 0.7776, 0.6916, 0.738], ["O", 0.4328, 0.5102, 0.5939], ["N", 0.9922, 0.8877, 0.5682], ["O", 0.7757, 0.3545, 0.5077], ["O", 0.9175, 0.5848, 0.7747], ["O", 0.095, 0.2103, 0.7058], ["O", 0.0651, 0.4669, 0.7167], ["O", 0.9534, 0.8164, 0.9636], ["O", 0.3865, 0.5052, 0.4708], ["O", 0.1107, 0.5813, 0.5062], ["O", 0.5666, 0.3856, 0.901], ["B", 0.051, 0.2468, 0.7393], ["N", 0.5495, 0.2506, 0.7956], ["B", 0.9685, 0.1591, 0.4676], ["O", 0.3731, 0.924, 0.6234], ["O", 0.6357, 0.1355, 0.9797], ["B", 0.6148, 0.3993, 0.936], ["B", 0.9891, 0.4992, 0.8922], ["B", 0.256, 0.742, 0.6952], ["O", 0.9786, 0.5414, 0.4563], ["O", 0.4267, 0.1349, 0.7532], ["N", 0.0254, 0.6647, 0.5623], ["B", 0.9669, 0.7663, 0.5749], ["O", 0.108, 0.1374, 0.9806], ["O", 0.0565, 0.4582, 0.5701], ["O", 0.3501, 0.6867, 0.9371], ["B", 0.543, 0.7567, 0.4947], ["N", 0.2715, 0.129, 0.9411], ["B", 0.6806, 0.8319, 0.8749], ["B", 0.8824, 0.3443, 0.4923], ["O", 0.4969, 0.448, 0.7859], ["O", 0.5566, 0.3605, 0.9665], ["B", 0.7537, 0.0852, 0.6751], ["B", 0.8484, 0.8187, 0.9572], ["B", 0.3993, 0.8826, 0.4683], ["O", 0.7312, 0.6067, 0.7977], ["N", 0.7103, 0.136, 0.8355], ["O", 0.2534, 0.523, 0.623], ["N", 0.9187, 0.5478, 0.6099], ["B", 0.4821, 0.5731, 0.4744], ["N", 0.9779, 0.0683, 0.6094], ["O", 0.1448, 0.2967, 0.94], ["B", 0.2561, 0.8751, 0.5249], ["O", 0.3717, 0.0552, 0.5739], ["N", 0.3097, 0.345, 0.5895]]}, "structure_after_r2scan": {"lattice_angstrom": [[11.782, 0.0, 0.0], [0.0, 11.782, 0.0], [0.0, 0.0, 35.626]], "sites_fractional": [["Ga", 0.0782, 0.9809, 0.419], ["In", 0.2738, 0.2566, 0.4198], ["Ga", 0.0544, 0.5527, 0.4134], ["In", 0.211, 0.7178, 0.4119], ["Ga", 0.4953, 0.0285, 0.4095], ["In", 0.7955, 0.211, 0.4205], ["Ga", 0.5205, 0.4572, 0.411], ["In", 0.7472, 0.765, 0.4139], ["As", 0.1199, 0.3744, 0.3775], ["As", 0.3869, 0.1469, 0.367], ["As", 0.122, 0.868, 0.3641], ["As", 0.3924, 0.6157, 0.3772], ["As", 0.6528, 0.3573, 0.3708], ["As", 0.9037, 0.1137, 0.3668], ["As", 0.6062, 0.8817, 0.3732], ["As", 0.8891, 0.6363, 0.3756], ["Ga", 0.004, 0.2579, 0.3315], ["In", 0.2571, 0.0084, 0.3296], ["Ga", 0.9938, 0.7499, 0.3287], ["In", 0.2519, 0.4986, 0.3336], ["Ga", 0.5142, 0.2604, 0.3293], ["In", 0.7495, 0.0006, 0.331], ["Ga", 0.4957, 0.7445, 0.3328], ["In", 0.7589, 0.5079, 0.3315], ["As", 0.1151, 0.125, 0.2894], ["As", 0.385, 0.375, 0.2894], ["As", 0.1151, 0.625, 0.2894], ["As", 0.385, 0.875, 0.2894], ["As", 0.6151, 0.125, 0.2894], ["As", 0.885, 0.375, 0.2894], ["As", 0.6151, 0.625, 0.2894], ["As", 0.885, 0.875, 0.2894], ["Ga", 0.0, 0.0, 0.248], ["In", 0.25, 0.25, 0.248], ["Ga", 0.0, 0.5, 0.248], ["In", 0.25, 0.75, 0.248], ["Ga", 0.5, 0.0, 0.248], ["In", 0.75, 0.25, 0.248], ["Ga", 0.5, 0.5, 0.248], ["In", 0.75, 0.75, 0.248], ["As", 0.1151, 0.375, 0.2067], ["As", 0.385, 0.125, 0.2067], ["As", 0.1151, 0.875, 0.2067], ["As", 0.385, 0.625, 0.2067], ["As", 0.6151, 0.375, 0.2067], ["As", 0.885, 0.125, 0.2067], ["As", 0.6151, 0.875, 0.2067], ["As", 0.885, 0.625, 0.2067], ["Ga", 0.0, 0.25, 0.1654], ["In", 0.25, 0.0, 0.1654], ["Ga", 0.0, 0.75, 0.1654], ["In", 0.25, 0.5, 0.1654], ["Ga", 0.5, 0.25, 0.1654], ["In", 0.75, 0.0, 0.1654], ["Ga", 0.5, 0.75, 0.1654], ["In", 0.75, 0.5, 0.1654], ["As", 0.1151, 0.125, 0.124], ["As", 0.385, 0.375, 0.124], ["As", 0.1151, 0.625, 0.124], ["As", 0.385, 0.875, 0.124], ["As", 0.6151, 0.125, 0.124], ["As", 0.885, 0.375, 0.124], ["As", 0.6151, 0.625, 0.124], ["As", 0.885, 0.875, 0.124], ["Ga", 0.0075, 0.9902, 0.0827], ["In", 0.2618, 0.2393, 0.0813], ["Ga", 0.9961, 0.5002, 0.0838], ["In", 0.2529, 0.7494, 0.0821], ["Ga", 0.4873, 0.0135, 0.0823], ["In", 0.7594, 0.2398, 0.0851], ["Ga", 0.5001, 0.4982, 0.085], ["In", 0.7474, 0.751, 0.084], ["As", 0.1106, 0.3637, 0.0452], ["As", 0.3792, 0.1167, 0.0324], ["As", 0.1273, 0.8769, 0.0379], ["As", 0.3857, 0.6146, 0.0395], ["As", 0.6227, 0.3723, 0.049], ["As", 0.8748, 0.0981, 0.042], ["As", 0.5969, 0.8727, 0.0461], ["As", 0.8748, 0.6225, 0.0422], ["Ga", 0.0011, 0.2205, 0.0087], ["In", 0.2345, 0.9763, 0.9783], ["Ga", 0.0197, 0.7287, 0.0058], ["In", 0.2155, 0.5171, 0.0056], ["Ga", 0.5245, 0.249, 0.0041], ["In", 0.7285, 0.9769, 0.0008], ["Ga", 0.4851, 0.7628, 0.0022], ["In", 0.7329, 0.4967, 0.002], ["O", 0.7099, 0.99, 0.5008], ["N", 0.9168, 0.1945, 0.7495], ["O", 0.4665, 0.9207, 0.7114], ["N", 0.0537, 0.5382, 0.8679], ["B", 0.2625, 0.6038, 0.6381], ["B", 0.3343, 0.8027, 0.6429], ["B", 0.7292, 0.0373, 0.7461], ["B", 0.3078, 0.7794, 0.9499], ["B", 0.1692, 0.1789, 0.9555], ["B", 0.5651, 0.2423, 0.4442], ["B", 0.3354, 0.4372, 0.6024], ["O", 0.5434, 0.0278, 0.8273], ["N", 0.9092, 0.2289, 0.4666], ["N", 0.1947, 0.1149, 0.7717], ["B", 0.0984, 0.0846, 0.5963], ["B", 0.3584, 0.3968, 0.7814], ["O", 0.8871, 0.5666, 0.9529], ["N", 0.8161, 0.1151, 0.646], ["B", 0.345, 0.4031, 0.489], ["N", 0.3003, 0.7051, 0.619], ["B", 0.0955, 0.3919, 0.6847], ["O", 0.1795, 0.723, 0.7283], ["B", 0.4723, 0.6703, 0.9303], ["O", 0.0622, 0.1076, 0.4946], ["O", 0.3522, 0.8442, 0.4982], ["N", 0.0798, 0.7452, 0.882], ["O", 0.4338, 0.2211, 0.917], ["O", 0.2279, 0.6158, 0.6748], ["O", 0.9599, 0.0425, 0.4431], ["O", 0.4852, 0.4991, 0.6582], ["O", 0.539, 0.0337, 0.5335], ["O", 0.2808, 0.1654, 0.7105], ["N", 0.6944, 0.9195, 0.863], ["B", 0.0543, 0.3483, 0.5415], ["O", 0.8551, 0.1529, 0.8824], ["N", 0.1063, 0.3048, 0.764], ["N", 0.5541, 0.7168, 0.9567], ["B", 0.0983, 0.9179, 0.5497], ["O", 0.6324, 0.9733, 0.7469], ["B", 0.2895, 0.7256, 0.5787], ["B", 0.5039, 0.538, 0.621], ["N", 0.9614, 0.731, 0.7282], ["B", 0.2709, 0.979, 0.4396], ["B", 0.3515, 0.9014, 0.708], ["B", 0.9432, 0.4035, 0.6301], ["B", 0.1401, 0.7877, 0.9086], ["B", 0.9977, 0.5889, 0.794], ["B", 0.6473, 0.0156, 0.8463], ["N", 0.5861, 0.7818, 0.74], ["N", 0.2062, 0.8304, 0.9373], ["O", 0.039, 0.4548, 0.9305], ["O", 0.5726, 0.5557, 0.4469], ["B", 0.5422, 0.3463, 0.8055], ["B", 0.3697, 0.2958, 0.5515], ["O", 0.6743, 0.1777, 0.5199], ["B", 0.8147, 0.4983, 0.9291], ["O", 0.9978, 0.0371, 0.7903], ["O", 0.2772, 0.9672, 0.7264], ["O", 0.033, 0.4019, 0.6534], ["O", 0.7776, 0.8416, 0.4629], ["B", 0.2034, 0.5216, 0.7944], ["O", 0.5072, 0.6174, 0.8982], ["O", 0.2866, 0.4835, 0.771], ["O", 0.362, 0.8379, 0.9793], ["B", 0.0388, 0.4906, 0.4913], ["N", 0.9951, 0.3893, 0.5088], ["B", 0.6395, 0.0663, 0.5178], ["O", 0.2281, 0.5426, 0.8316], ["O", 0.1963, 0.8878, 0.4429], ["O", 0.8935, 0.708, 0.5978], ["B", 0.0411, 0.3424, 0.9479], ["O", 0.7895, 0.0786, 0.9449], ["O", 0.2633, 0.2043, 0.8818], ["O", 0.6512, 0.2957, 0.4657], ["O", 0.6598, 0.7735, 0.6465], ["O", 0.8676, 0.4733, 0.8952], ["O", 0.5931, 0.1336, 0.4338], ["O", 0.707, 0.2294, 0.925], ["B", 0.8823, 0.0375, 0.6249], ["B", 0.5596, 0.8967, 0.7323], ["O", 0.6567, 0.577, 0.8547], ["B", 0.0184, 0.5198, 0.5797], ["B", 0.6999, 0.1544, 0.9542], ["O", 0.2698, 0.3389, 0.4699], ["B", 0.785, 0.5992, 0.7738], ["O", 0.6294, 0.3941, 0.8255], ["B", 0.8632, 0.6056, 0.6134], ["B", 0.3254, 0.175, 0.9132], ["B", 0.5313, 0.545, 0.6878], ["B", 0.6134, 0.634, 0.8837], ["B", 0.8068, 0.1601, 0.8455], ["O", 0.7934, 0.0465, 0.7773], ["O", 0.5179, 0.8125, 0.4641], ["B", 0.0024, 0.5483, 0.9566], ["N", 0.6813, 0.7271, 0.9012], ["O", 0.8556, 0.2684, 0.6895], ["N", 0.3174, 0.837, 0.5652], ["N", 0.1754, 0.1606, 0.6127], ["N", 0.1154, 0.0394, 0.5568], ["O", 0.8085, 0.8079, 0.6917], ["B", 0.7117, 0.8759, 0.4917], ["O", 0.3755, 0.3709, 0.8761], ["B", 0.8512, 0.2319, 0.6533], ["B", 0.4114, 0.1958, 0.7825], ["N", 0.089, 0.5188, 0.7804], ["B", 0.205, 0.2418, 0.7753], ["B", 0.2917, 0.0819, 0.7412], ["O", 0.4209, 0.1963, 0.5415], ["B", 0.8881, 0.1208, 0.7831], ["B", 0.6575, 0.507, 0.8238], ["O", 0.4771, 0.3076, 0.4322], ["N", 0.3188, 0.2817, 0.7841], ["B", 0.097, 0.066, 0.7816], ["B", 0.7924, 0.1539, 0.9126], ["N", 0.7591, 0.101, 0.7129], ["N", 0.0805, 0.6013, 0.9794], ["B", 0.0488, 0.663, 0.8556], ["B", 0.6713, 0.668, 0.6324], ["B", 0.9562, 0.927, 0.5969], ["B", 0.0899, 0.1298, 0.5311], ["O", 0.0187, 0.6779, 0.819], ["O", 0.8802, 0.1813, 0.818], ["B", 0.7252, 0.8452, 0.6682], ["B", 0.1563, 0.4853, 0.8553], ["N", 0.3907, 0.965, 0.4441], ["B", 0.4576, 0.3232, 0.8987], ["O", 0.2509, 0.6487, 0.5516], ["B", 0.1467, 0.612, 0.5393], ["O", 0.5126, 0.6456, 0.5026], ["N", 0.7393, 0.8301, 0.9599], ["O", 0.7659, 0.601, 0.6344], ["B", 0.6406, 0.6803, 0.7325], ["B", 0.6568, 0.7573, 0.9407], ["O", 0.0873, 0.2384, 0.5457], ["B", 0.085, 0.4236, 0.7534], ["O", 0.197, 0.3327, 0.6843], ["N", 0.3151, 0.8033, 0.6831], ["O", 0.1756, 0.3738, 0.8643], ["B", 0.8452, 0.7393, 0.7205], ["B", 0.8436, 0.1891, 0.718], ["O", 0.1629, 0.8677, 0.5215], ["O", 0.6498, 0.7953, 0.5123], ["B", 0.7065, 0.2675, 0.499], ["B", 0.2428, 0.2404, 0.6029], ["O", 0.3676, 0.3822, 0.5264], ["B", 0.4501, 0.0876, 0.5513], ["N", 0.7091, 0.4677, 0.9444], ["B", 0.3653, 0.922, 0.5892], ["O", 0.578, 0.6214, 0.6143], ["B", 0.5825, 0.1394, 0.8213], ["O", 0.8754, 0.3096, 0.6256], ["B", 0.1901, 0.2255, 0.6998], ["B", 0.0685, 0.7258, 0.7283], ["O", 0.2129, 0.0768, 0.4282], ["O", 0.9517, 0.3126, 0.9685], ["O", 0.6956, 0.957, 0.6678], ["B", 0.2729, 0.3163, 0.872], ["N", 0.5814, 0.5909, 0.7154], ["O", 0.8481, 0.927, 0.613], ["N", 0.762, 0.6753, 0.7426], ["O", 0.4397, 0.4866, 0.5946], ["N", 0.0172, 0.8512, 0.5721], ["O", 0.7946, 0.3375, 0.509], ["O", 0.8888, 0.5637, 0.7848], ["O", 0.0774, 0.1909, 0.7074], ["O", 0.0566, 0.4449, 0.7169], ["O", 0.956, 0.8146, 0.9647], ["O", 0.3997, 0.4965, 0.4733], ["O", 0.1316, 0.5527, 0.5065], ["O", 0.5551, 0.3831, 0.9041], ["B", 0.031, 0.2291, 0.7402], ["N", 0.5192, 0.226, 0.8025], ["B", 0.9785, 0.1288, 0.4688], ["O", 0.3768, 0.8991, 0.6267], ["O", 0.6346, 0.1383, 0.9844], ["B", 0.6055, 0.3974, 0.9384], ["B", 0.982, 0.4865, 0.8935], ["B", 0.2429, 0.714, 0.6952], ["O", 0.9911, 0.5214, 0.4581], ["O", 0.3978, 0.1016, 0.762], ["N", 0.048, 0.6291, 0.5637], ["B", 0.9888, 0.7291, 0.5764], ["O", 0.1032, 0.1288, 0.983], ["O", 0.0794, 0.4224, 0.57], ["O", 0.3567, 0.6809, 0.936], ["B", 0.5602, 0.7481, 0.4944], ["N", 0.2655, 0.1197, 0.9432], ["B", 0.6955, 0.8245, 0.8795], ["B", 0.901, 0.3199, 0.4938], ["O", 0.4692, 0.4223, 0.7886], ["O", 0.5466, 0.3635, 0.9697], ["B", 0.7511, 0.0564, 0.6756], ["B", 0.8509, 0.8168, 0.9584], ["B", 0.4202, 0.8743, 0.4689], ["O", 0.6914, 0.5543, 0.7909], ["N", 0.6879, 0.1333, 0.8432], ["O", 0.2576, 0.4967, 0.6227], ["N", 0.9315, 0.5073, 0.6072], ["B", 0.4951, 0.5647, 0.4754], ["N", 0.9973, 0.0349, 0.6114], ["O", 0.1416, 0.2894, 0.9432], ["B", 0.2769, 0.8534, 0.5265], ["O", 0.3903, 0.0294, 0.5771], ["N", 0.3184, 0.3211, 0.5888]]}, "definitions": "The barrier for holes is the channel's valence edge less the insulator's, and that for electrons is the insulator's conduction edge less the channel's. By our own rule, the glass's valence edge passes over one filled level for every 20 anions, which in oxides usually puts it 0.2 to 0.7 eV under the highest, and with nitrogen can put it further. Its conduction edge passes over up to as many empty levels that are spread over fewer than ten atoms.", "notes_on_the_results": {"why_null": "Most of this design's stacks have no gap, so charge can cross their interfaces and pin the line-up. The mean barriers are left null, as are those of each stack with no gap."}, "run_times": ["r²SCAN and HSE06 on the channel's crystal in our DFT code (8 atoms): 279 s on 16 vCPUs (AMD EPYC).", "melt, quench and vibrations of the glass with PET-MAD, 6 runs (136 atoms): 3,403 to 3,578 s each on 4 vCPUs (AMD EPYC).", "r²SCAN relaxation of the glass in our DFT code, 6 runs (136 atoms): 225 to 454 s each on 16 vCPUs (AMD EPYC).", "levels of the glass in our DFT code, once with HSE06 and twice with dielectric-dependent PBE0, 6 runs (136 atoms): 219 to 426 s each on 16 vCPUs (AMD EPYC, Intel Xeon).", "melt and quench of the insulator on the channel with PET-MAD, 10 runs (292 atoms): 1,083 to 2,457 s each on 16 vCPUs (AMD EPYC, Intel Xeon).", "r²SCAN relaxation of the stack in our DFT code, 10 runs (292 atoms): 338 to 1,257 s each on 16 vCPUs (AMD EPYC, Intel Xeon)."]}